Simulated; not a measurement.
{"formula": "C20H12Cd3N14S6", "space_group": "P-1", "property": "band gap", "method": {"name": "HSE06, without phonons or spin–orbit coupling, but for the values that name the coupling", "program": "dft", "known_error": "In our tests on 150 semiconductors to which it gave 1 to 4 eV, HSE06 missed the measured gap by 0.3 eV on average, and was up to about 1 eV too narrow in ionic ones."}, "notes": ["HSE06's band edges were sought on its k-mesh, at points where the ground state's bands lie at or near their edges, and where its own levels pointed to a narrower gap. So a place that symmetry doesn't fix is usually taken from those bands, and is only rough.", "Coordinates of k are in the reciprocal axes of the conventional cell."], "structure": {"cell": {"a": 6.865, "b": 8.427, "c": 13.747, "alpha": 86.9, "beta": 84.67, "gamma": 68.71}, "sites": [["Cd", "1a", 0, 0, 0], ["Cd", "2i", 0.1453, 0.5354, 0.6832], ["C", "2i", -0.0108, 0.7001, 0.4666], ["C", "2i", 0.1081, 0.3028, 0.1049], ["C", "2i", 0.2578, 0.8514, 0.7804], ["C", "2i", 0.2791, 0.8659, 0.1889], ["C", "2i", 0.3175, 0.9222, 0.3983], ["C", "2i", 0.3546, 0.8778, 0.4941], ["C", "2i", 0.3897, 0.3876, 0.8907], ["C", "2i", 0.4405, 0.7621, 0.2444], ["C", "2i", 0.4521, 0.7146, 0.0534], ["C", "2i", 0.5038, 0.2917, 0.5076], ["N", "2i", -0.0018, 0.6784, 0.5513], ["N", "2i", 0.047, 0.2379, 0.0472], ["N", "2i", 0.2375, 0.7519, 0.7297], ["N", "2i", 0.2872, 0.8398, 0.0942], ["N", "2i", 0.3967, 0.3639, 0.7952], ["N", "2i", 0.4342, 0.7837, 0.3443], ["N", "2i", 0.4564, 0.3493, 0.598], ["H", "2i", 0.1438, 0.9667, 0.2212], ["H", "2i", 0.2207, 0.0401, 0.3653], ["H", "2i", 0.2556, 0.49, 0.9228], ["H", "2i", 0.2885, 0.9561, 0.557], ["H", "2i", 0.4348, 0.3743, 0.4474], ["H", "2i", 0.4572, 0.6977, 0.9755], ["S", "2i", 0.0309, 0.2622, 0.6502], ["S", "2i", 0.1868, 0.4003, 0.1835], ["S", "2i", 0.283, 0.994, 0.849]], "relaxed_in": "r²SCAN+rVV10", "starting_structure": "a measured one from the Crystallography Open Database"}, "values": {"band_gap_eV": 3.28, "gap_type": "indirect", "valence_top_at": "Γ", "conduction_bottom_at": "near k = (−0.3, 0.24, 0.33)", "least_direct_gap_eV": 3.31, "least_direct_gap_at": "zone-boundary point k = (0.5, 0, 0.5)", "band_gap_with_spin_orbit_eV": 3.28}, "ground_state": {"method": "r²SCAN+rVV10", "program": "dft", "energy_above_hull_meV_per_atom": 275, "band_gap_eV": 2.45, "magnetic_order": "none"}, "notes_on_the_results": {"notes": ["Spin–orbit coupling doesn't change the gap in r²SCAN on this structure, and so is taken not to change HSE06's."]}, "run_times": {"this_property": ["HSE06 single point with band energies (55 atoms, 12 k-points, bands at 8 k-points): 39 s on 32 vCPUs (AMD EPYC).", "r²SCAN single point, 2 runs (55 atoms): 11 s (18 k-points) and 29 s (72 k-points) on 16 vCPUs (AMD EPYC).", "r²SCAN single point with band energies, 2 runs (55 atoms, 18 k-points): 35 s (bands at 74 k-points) and 42 s (bands at 95 k-points) on 16 vCPUs (AMD EPYC).", "r²SCAN+SOC single point with band energies (55 atoms, 18 k-points, with a search for the band edges over many further k-points): 41 s on 16 vCPUs (AMD EPYC).", "Together these used 63 vCPU-minutes.", "Of these, the runs added for a study of the band edges with spin–orbit coupling (methods run: r²SCAN, r²SCAN+SOC) used 42 vCPU-minutes.", "A calculation may also rest on runs that weren't added for it."]}}